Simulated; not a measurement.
{"property": "capture of carriers at a defect's level", "host": "Hf₀.₅Zr₀.₅O₂ in hafnia's polar orthorhombic form, with Hf and Zr in alternate (001) planes", "formula": "HfZrO4", "space_group": "Pc", "defect": "C on a site of O next to a vacancy of O", "symbol": "C_O–v_O", "level": "(+3/+2)", "lies_on": "site 1 of O's 4 kinds (1 Hf and 2 Zr at a mean 2.11 Å in the crystal) and site 2 of O's 4 kinds (2 Hf and 1 Zr at a mean 2.11 Å in the crystal)", "series": ["Capture at the levels of C_O–v_O in Hf₀.₅Zr₀.₅O₂ in hafnia's polar orthorhombic form, with Hf and Zr in alternate (001) planes", "Capture at the (+3/+2) level of C_O in Hf₀.₅Zr₀.₅O₂ in hafnia's polar orthorhombic form, with Hf and Zr in alternate (001) planes, alone and with a neighbouring defect", "Capture at the (+3/+2) level of v_O in Hf₀.₅Zr₀.₅O₂ in hafnia's polar orthorhombic form, with Hf and Zr in alternate (001) planes, alone and with a neighbouring defect"], "method": "Every value is calculated by DFT, and not measured, in our plane-wave PAW DFT code. Each is under its method's name: the screened hybrid HSE06; DD-r²SCAN, which is r²SCAN with a share of 1/ε∞ = 0.205 of unscreened exact exchange; the middle-range hybrid HISS; or plain r²SCAN, whose gap is too narrow. The cell has 144 sites, on r²SCAN's lattice, with one mean-value k-point and smooth cutoffs centred on 510 eV (HSE06 and HISS) and 540 eV (DD-r²SCAN and r²SCAN). Each charge's start came from a search of many sites, shapes and spins in r²SCAN and HSE06, on an earlier build. HSE06 relaxed those starts. To find two states that a downhill path joins, one charge's structure is then given the other charge and relaxed. Each method relaxed both states at those spins, and followed each along the line through the minima, with closed shells kept unpolarised. Lower electronic states were searched for at both minima's structures, and not at the other points. The points take a looser SCF tolerance than the default, which moved a test's energy by under 0.2 meV. Where the carrier leaves its orbital on the defect, the difference of the two curves is extended as a straight line. Levels have Kumagai and Oba's correction (Phys. Rev. B 89, 195205), and count from that method's own band edges. The ions beyond the cell are added, as a second vibration that a point charge displaces, to the relaxation energies, Huang–Rhys factors, light, barriers and cross-sections. Cross-sections follow Alkauskas, Yan and Van de Walle (Phys. Rev. B 90, 075202), on each method's anharmonic curves. All take HSE06's electron–phonon coupling with the bands within 26 meV of the edge, uncorrected for the cell's charge, and a point charge's Sommerfeld factor at HSE06's harmonic mean mass. That analysis is by our own code. There is no spin–orbit coupling, dispersion term, vibrational entropy or narrowing of the gap by vibrations.", "lab_check": {"result": "This kind missed most of the marks that were set before it was compared with measurements. Only its levels passed. The figures are HSE06's, mostly for Si, Ge and GaN, and no gate oxide or silicon nitride was checked.", "levels": "Passed in HSE06 and DD-r²SCAN, and missed in the other two. 55 of 57 were found, and missed by 0.13 eV on average (10% of the gap), and by up to 0.67. DD-r²SCAN's missed by 0.13, HISS's by 0.18 and r²SCAN's by 0.28. Differences within a host missed by 0.14 eV, which is 90% of their mean size, though those over 0.2 eV had the right sign in 93% of pairs. The only three in oxides (Ga₂O₃ and ZnO) were all about 0.4 eV too shallow (34 to 71% of their depth). HSE06's gaps of GaN and AlN are 8% too narrow, and the other hybrids' 5 to 16% too wide. Oxides' gaps may be further off.", "relaxation_energies": "Missed. 20 were too large by 0.17 eV on average (53% of the measured mean), as an offset and not a factor, and the other hybrids' were larger still. In GaN about 0.07 eV of that comes from how the measured ones are defined. Changes within a host were good to 28%, and those over 0.1 eV had the right sign in 96% of pairs. Ten phonon energies were 37% too low, largely as they leave out the ions beyond the cell.", "light": "Missed. All 16 energies were too low, by 0.45 eV on average (17%; DD-r²SCAN's missed by 12% and HISS's by 11%) and by up to 1.3 in ZnO, though changes over 0.2 eV within a host all had the right sign. Ten widths in GaN were within 11% on average, but their order was unreliable.", "cross_sections": "Missed badly. 30 of 44 got a value. The 16 that release under three times their relaxation energy were off by a median factor of 10, and by up to 10⁵. The other 14 were off by a median factor of about 6,000, and by up to 10¹⁰ or more, nearly all too low, as were all 7 at attractive centres.", "barriers": "Missed. The cross-sections' own had a value for only 11, which missed by 0.02 eV on average, or as much as their size. Of the 16 classical barriers on the curves, 8 were under 0.1 eV, and the rest were 0.12 to 2.3 eV. So a high barrier or a small cross-section here doesn't show that the real capture is slow."}, "known_error": "A random sample, of 69 levels of 25 defects, was repeated in HSE06 in a cell about twice as large, at one k-point. In gaps over 2 eV the levels moved by 0.3% of the gap on average, the relaxation energies by 1.5% of their mean and the barriers by 5% of theirs. In narrower gaps those were 1.3%, 7% and 27%, the last mostly in a few cases. Cross-sections typically moved under twofold, but at worst by over 10⁵ (in Ge). By the later, fuller set of those repeats, about one in nine distances between the minima, and one in seven Huang–Rhys factors, moved by 10% or more. Searching 26 crossings in all coordinates changed their barriers by about 20% of their mean, and lowered 5 by over 0.1 eV. In a small cell, VASP's HSE06 repeated 172 sums of the two relaxation energies to 0.3% of their mean in the wider gaps, and to 0.5% in the narrower. In one more it ended in another electronic state, and was 55% higher. A barrier that rests on an extended curve is rough. Searching 61 defects again, with three times the random moves, found a lower state at 7 of their 183 stable charges (4%).", "definitions": "Q is the mass-weighted distance along the straight line from the higher charge's minimum (x = 0) to the lower's (x = 1). A charge's relaxation energy is its energy at the other's structure above its own minimum. Its phonon energy is from the cell's curvature along Q about that minimum, and its Huang–Rhys factor counts the phonons in its relaxation. A barrier on the curves is the least classical energy at which the two states meet, with the carrier at its band's edge. Tunnelling or a crossing off the line can make a real activation energy far lower, and a repulsive centre's field adds to it. Marcus's is (released − λ)²/4λ, for the mean relaxation energy λ, where the two are within twofold. A capture is inverted if it releases more than the final charge's relaxation energy. Light's energies are vertical ones, between the level and that band's edge. They're given where they lie in the gap and both charges keep the carrier on the defect, and don't show that it glows. A width is at half height, for a Gaussian. It takes one vibration along the line for all those in the cell, and so is narrower than they would give wherever soft and stiff ones both take part. A cross-section is for direct capture by many phonons alone, into one final structure, and is the coefficient over √(3kT/m), with the density-of-states mass. It leaves out capture through excited or hydrogen-like states, other vibrations, Auger capture and light, so a real one can be far larger. The carrier is taken to be in its band, though many oxides trap holes by themselves. A host's atom between the sites, with an empty site beside it, has sometimes just swung aside by about 1 Å, with its bonds whole. A small v is a vacancy.", "notes_with_values_in_HSE06_unless_they_name_another_method": ["In this host HSE06 traps a hole with no defect, about 0.35 eV from its band's edge. So a defect binds one only by as much as its level is deeper than that.", "Some of these results are doubtful; see the notes after them."], "band_gap_eV": {"HSE06": 5.62, "DD-r²SCAN": 6.33, "HISS": 6.49, "r²SCAN": 4.47}, "level_above_valence_band_eV": {"HSE06": 2.54, "DD-r²SCAN": 2.97, "HISS": 3.18, "r²SCAN": 1.81}, "distance_between_the_minima_u½Å": {"HSE06": 2.45, "DD-r²SCAN": 2.46, "HISS": 2.45, "r²SCAN": 2.44}, "longest_move_of_an_atom_Å": {"HSE06": 0.19, "DD-r²SCAN": 0.19, "HISS": 0.18, "r²SCAN": 0.2}, "part_of_each_relaxation_energy_from_ions_beyond_the_cell_eV": 0.29, "states": [{"charge": 3, "net_spin_μB": 1, "structure_in_HSE06": "One C lies between the sites, with 1 O at 1.39 Å, 2 Hf at 2.19 to 2.42 Å and 1 Zr at 2.26 Å. A 3-fold site of O is empty, 1.62 Å from the C. A 3-fold site of O is empty, 1.75 Å from the C. The two empty sites are 2.97 Å apart.", "relaxation_energy_eV": {"HSE06": 1.14, "DD-r²SCAN": 1.17, "HISS": 1.2, "r²SCAN": 1.09}, "phonon_energy_meV": {"HSE06": 35, "DD-r²SCAN": 36, "HISS": 37, "r²SCAN": 35}, "Huang_Rhys_factor": {"HSE06": 27.0, "DD-r²SCAN": 28.0, "HISS": 29.0, "r²SCAN": 26.0}}, {"charge": 2, "net_spin_μB": 0, "structure_in_HSE06": "One C lies between the sites, with 1 O at 1.54 Å, 1 Zr at 2.16 Å and 2 Hf at 2.17 to 2.31 Å. A 3-fold site of O is empty, 1.76 Å from the C. The two empty sites are 2.97 Å apart.", "relaxation_energy_eV": {"HSE06": 1.07, "DD-r²SCAN": 1.1, "HISS": 1.14, "r²SCAN": 1.03}, "phonon_energy_meV": {"HSE06": 33, "DD-r²SCAN": 33, "HISS": 34, "r²SCAN": 32}, "Huang_Rhys_factor": {"HSE06": 27.0, "DD-r²SCAN": 28.0, "HISS": 28.0, "r²SCAN": 27.0}}], "electron_capture": {"reaction": "C_O–v_O(+3) + e⁻ → C_O–v_O(+2)", "centre": "attractive", "energy_released_eV": {"HSE06": 3.08, "DD-r²SCAN": 3.36, "HISS": 3.32, "r²SCAN": 2.66}, "Marcus's_barrier_eV": {"HSE06": 0.88, "DD-r²SCAN": 1.09, "HISS": 0.98, "r²SCAN": 0.61}, "emitted_light_eV": {"HSE06": 2.0, "DD-r²SCAN": 2.26, "HISS": 2.18, "r²SCAN": 1.63}, "its_width_at_0_K_eV": {"HSE06": 0.52, "DD-r²SCAN": 0.52, "HISS": 0.53, "r²SCAN": 0.5}, "absorbed_light_that_frees_the_carrier_eV": {"HSE06": 4.21, "DD-r²SCAN": 4.52, "HISS": 4.52, "r²SCAN": 3.74}, "doubts_on_the_cross_section": "An attractive centre often captures much faster through its hydrogen-like states.", "direct_multiphonon_cross_section_at_300_K_cm²": {"HSE06": 1.3e-22, "DD-r²SCAN": 1.4e-24, "HISS": 1.2e-23, "r²SCAN": 5.4e-20}, "its_range_among_the_hybrids_in_decades": 2.0, "in_HSE06": {"coupling_eV_per_u½Å": 0.026, "coupling_taken_at": "C_O–v_O(+2)", "Sommerfeld_factor_at_300_K": 28.0, "coefficient_at_300_K_cm³_per_s": 1.2e-15, "cross_section_cm²": {"150 K": 1.7e-23, "450 K": 1.8e-21}, "its_activation_energy_near_300_K_eV": 0.14}}, "hole_capture": {"reaction": "C_O–v_O(+2) + h⁺ → C_O–v_O(+3)", "centre": "repulsive", "energy_released_eV": {"HSE06": 2.54, "DD-r²SCAN": 2.97, "HISS": 3.18, "r²SCAN": 1.81}, "Marcus's_barrier_eV": {"HSE06": 0.47, "DD-r²SCAN": 0.75, "HISS": 0.86, "r²SCAN": 0.13}, "emitted_light_eV": {"HSE06": 1.4, "DD-r²SCAN": 1.81, "HISS": 1.97, "r²SCAN": 0.72}, "its_width_at_0_K_eV": {"HSE06": 0.54, "DD-r²SCAN": 0.55, "HISS": 0.56, "r²SCAN": 0.52}, "absorbed_light_that_frees_the_carrier_eV": {"HSE06": 3.61, "DD-r²SCAN": 4.07, "HISS": 4.32, "r²SCAN": 2.84}, "direct_multiphonon_cross_section_at_300_K_cm²": {"HSE06": 1e-22, "DD-r²SCAN": "under 1e-24", "HISS": "under 1e-24", "r²SCAN": 1.4e-19}, "in_HSE06": {"coupling_eV_per_u½Å": 0.017, "coupling_taken_at": "C_O–v_O(+3)", "Sommerfeld_factor_at_300_K": 0.00048, "coefficient_at_300_K_cm³_per_s": 7.8e-16, "cross_section_cm²": {"150 K": 1.3e-24, "450 K": 2.1e-21}, "its_activation_energy_near_300_K_eV": 0.19}}, "agreement_between_methods": {"the_level_lies": {"in the gap's lower half": "HSE06, DD-r²SCAN, HISS and r²SCAN"}, "the_lower_barrier_on_the_curves_is": {"the hole's": "HSE06, DD-r²SCAN, HISS and r²SCAN"}, "the_electron's_capture_is": {"inverted": "HSE06, DD-r²SCAN, HISS and r²SCAN"}, "the_hole's_capture_is": {"inverted": "HSE06, DD-r²SCAN, HISS and r²SCAN"}, "range_of_λ_among_the_hybrids_as_percent_of_its_mean": 6}, "atoms_in_HSE06": {"orbital_that_takes_the_carrier": "By Löwdin's projections at x = 0.5 and one k-point, which can make like atoms differ, it has 52% on C1 (mostly p), 12% on Zr1 (mostly d), 7% on Hf1 (mostly d), 6% on O1 (mostly p) and 5% on Hf2 (mostly d), and 1% on the half of the atoms that is furthest from the defect.", "bonds_and_near_distances_that_change_most_Å_from_+3_to_+2": ["O1–C1 1.389 → 1.536", "Zr1–C1 2.262 → 2.157", "Hf2–C1 2.418 → 2.314", "Hf2–Hf1 4.075 → 3.974", "Zr1–Hf1 4.122 → 4.021", "O11–Hf2 2.153 → 2.249", "Zr1–O1 2.279 → 2.201", "Zr1–O10 2.036 → 2.107", "Zr2–Hf2 3.667 → 3.638"], "shortest_distances_between_a_vacancy's_neighbours_Å": ["Zr–Hf 3.63 → 3.63 (3.42 in the perfect crystal)", "Zr–Hf 3.67 → 3.64 (3.43 in the perfect crystal)", "Zr–Hf 3.99 → 4.00 (3.72 in the perfect crystal)", "Hf–Hf 4.08 → 3.97 (3.77 in the perfect crystal)", "Zr–Zr 4.04 → 4.07 (3.76 in the perfect crystal)", "Zr–Hf 4.12 → 4.02 (3.72 in the perfect crystal)"], "columns": "atom | place at x = 0, in Å from the defect's middle | move to x = 1, in Å | moments at x = 0 and 1, in μB | Bader charges likewise", "nearest_atoms": ["C1 | -0.46 -0.14 0.24 | 0.11 -0.11 -0.11 | 0.51 0.00 | -0.54 -1.06", "O1 | -1.58 -0.25 1.04 | 0.01 0.03 0.02 | 0.11 0.00 | -1.30 -1.23", "Hf1 | 0.44 1.62 -0.73 | -0.04 0.00 0.03 | 0.08 0.00 | 2.65 2.62", "Zr1 | 0.09 -1.48 1.97 | -0.05 0.01 -0.11 | 0.09 0.00 | 2.61 2.55", "Hf2 | -2.33 -1.37 -0.67 | 0.09 0.02 0.05 | 0.05 0.00 | 2.69 2.67", "O2 | 1.69 2.57 0.60 | 0.00 0.01 0.01 | 0.00 0.00 | -1.39 -1.40", "Zr2 | 0.18 -1.38 -3.35 | -0.01 0.00 0.01 | 0.00 0.00 | 2.71 2.71", "Zr3 | 2.87 1.46 1.97 | 0.00 0.00 0.01 | 0.00 0.00 | 2.71 2.71", "O3 | -1.14 -2.47 -1.95 | 0.01 -0.03 0.00 | 0.01 0.00 | -1.40 -1.40", "O4 | 1.94 0.35 -1.42 | 0.02 0.01 -0.01 | 0.00 0.00 | -1.39 -1.39", "O5 | 2.05 0.30 3.50 | 0.03 0.04 0.05 | 0.00 0.00 | -1.39 -1.39", "O6 | 3.45 -0.24 1.08 | -0.02 -0.01 0.01 | 0.00 0.00 | -1.37 -1.38", "O7 | -3.02 0.36 -1.41 | 0.00 -0.01 -0.01 | 0.00 0.00 | -1.38 -1.39", "O8 | -0.95 2.43 0.63 | 0.00 0.03 0.01 | 0.02 0.00 | -1.38 -1.38", "O9 | -1.02 -2.73 0.62 | -0.04 -0.12 0.02 | 0.04 0.00 | -1.38 -1.38", "O10 | 1.48 -2.36 3.18 | 0.00 0.02 -0.04 | 0.00 0.00 | -1.37 -1.38", "O11 | -3.81 -2.31 -1.91 | 0.01 0.00 0.00 | 0.00 0.00 | -1.38 -1.38"]}, "curves_in_HSE06": {"columns": "x | Q in u½Å | the cell's energy in eV above its own minimum, of C_O–v_O(+3) | of C_O–v_O(+2). Brackets mark a point that the curve leaves out, as one charge's electrons are changing their state there or before it, and a dash one that wasn't obtained.", "points": ["-1.65 | -4.04 | 2.592 | (5.340)", "-1.21 | -2.98 | 1.402 | 3.833", "-0.80 | -1.97 | 0.606 | 2.567", "-0.40 | -0.98 | 0.146 | 1.544", "0.00 | 0.00 | 0.000 | 0.787", "0.25 | 0.61 | 0.056 | 0.441", "0.50 | 1.23 | 0.220 | 0.196", "0.75 | 1.84 | 0.486 | 0.049", "1.00 | 2.45 | 0.851 | 0.000", "1.42 | 3.49 | 1.675 | 0.139", "1.88 | 4.61 | 2.822 | 0.600", "2.34 | 5.75 | (4.169) | 1.401", "2.83 | 6.94 | – | 2.600"]}, "host_crystal": {"primitive_cell_Å": ["0.0000 5.0511 0.0000", "-0.0077 0.0000 5.0781", "5.2654 0.0000 -0.0080"], "supercell_matrix": [[-2, 1, -1], [1, -2, -1], [-1, -2, 1]], "nearest_image_Å": 12.5, "means_over_directions_in_r²SCAN": {"optical_permittivity": 4.88, "static_permittivity": 23.6, "mean_longitudinal_optical_phonon_meV": 83}, "masses_of_one_band_and_valley_in_HSE06": {"electron": {"density_of_states": 1.8, "harmonic_mean": 1.8}, "hole": {"density_of_states": 2.5, "harmonic_mean": 1.7}}}, "notes_on_the_results": {"notes_with_values_in_HSE06_unless_they_name_another_method": ["In C_O–v_O(+3), C has left its site.", "In C_O–v_O(+2), C has left its site."]}, "run_times": ["HSE06 relaxation and search for lower electronic states in our DFT code, 3 runs (143 atoms): 28 to 34 s each on one H100.", "HSE06 in our DFT code: both charges' relaxations, the points of both curves, and the searches for lower electronic states (143 atoms): 266 s on one H100.", "HSE06 relaxation of the perfect supercell, and band edges in the primitive cell, in our DFT code (144 atoms): 24 s on one H200.", "HSE06 electron–phonon couplings with the band edges in our DFT code (143 atoms): 141 s on one H100.", "DD-r²SCAN in our DFT code: both charges' relaxations, the points of both curves, and the searches for lower electronic states (143 atoms): 302 s on one H100.", "DD-r²SCAN relaxation of the perfect supercell, and band edges in the primitive cell, in our DFT code (144 atoms): 24 s on one H200.", "HISS in our DFT code: both charges' relaxations, the points of both curves, and the searches for lower electronic states (143 atoms): 403 s on one H100.", "HISS relaxation of the perfect supercell, and band edges in the primitive cell, in our DFT code (144 atoms): 34 s on one H200.", "r²SCAN in our DFT code: both charges' relaxations, the points of both curves, and the searches for lower electronic states (143 atoms): 1,201 s on 32 vCPUs (AMD EPYC 9755).", "r²SCAN relaxation of the perfect supercell, and band edges in the primitive cell, in our DFT code (144 atoms): 17 s on 32 vCPUs (AMD EPYC)."]}